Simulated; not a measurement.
{"formula": "Pb2SnAs2S6", "space_group": "P-3", "property": "Mössbauer parameters", "of": {"nucleus": "119Sn"}, "method": {"name": "r²SCAN+rVV10", "program": "dft", "known_error": "In our tests its isomer shifts missed 27 measured ones by 0.12 mm/s on average, and its splittings were typically a quarter off, and too large for tin(II)."}, "notes": ["The parameters are for atoms at rest. Velocities are for the γ ray of 23.87 keV. The splitting has the sign of eQVzz, for the excited level's tabulated quadrupole moment Q of −132 mb (Stone, IAEA, INDC(NDS)-0833, 2021).", "The isomer shift is against CaSnO₃ or SnO₂, from the density at the nucleus by a straight line that is fitted to the measured shifts of 27 sites. How well it ranks similar crystals hasn't been tested.", "Spin–orbit coupling is left out, which can move the gradients at and beside Pb and Sn. In our tests it moved some heavy elements' by next to nothing, and Bi's in Bi₂Se₃ by over half.", "The remaining notes are on the crystal's structure and ground state.", "Without spin–orbit coupling, the gap in r²SCAN+rVV10 of a compound of Pb, Bi or Po can be far wider than the real one, as it is in PbTe and Bi₂Te₃.", "With spin–orbit coupling a gap in r²SCAN+rVV10 is usually too narrow, so it needn't be nearer the real one than the gap without."], "structure": {"cell": {"a": 6.931, "c": 6.757}, "sites": [["Pb", "2d", "1/3", "2/3", 0.3862], ["Sn", "1a", 0, 0, 0], ["As", "2d", "1/3", "2/3", 0.8959], ["S", "6g", 0.0957, 0.3548, 0.729]], "relaxed_in": "r²SCAN+rVV10", "starting_structure": "a calculated one from the Alexandria database"}, "values": {"sites": {"Sn": {"isomer_shift_mm_per_s": 3.98, "quadrupole_splitting_mm_per_s": 0.06, "Vzz_1e21_V_per_m2": -0.75, "asymmetry": 0, "Vzz_axis": "along c"}}}, "ground_state": {"method": "r²SCAN+rVV10", "program": "dft", "energy_above_hull_meV_per_atom": 78, "magnetic_order": "none"}, "notes_on_the_results": {"notes": ["By Löwdin's projections, Sn's valence shell holds 1.90 s and 1.61 p electrons, of which the p orbital along the axis of Vzz holds 0.55 electrons, and the two across it 0.53 each on average. These counts move charge from anions to cations, so they compare only between sites with like neighbours, and to about 0.03 electron. In our tests an imbalance of under 0.2 electron followed the gradient poorly. In a few test crystals an s electron was worth about +3.6 mm/s of shift, and a p electron −0.4."]}, "run_times": {"this_property": ["r²SCAN+rVV10 single point with electric field gradients (11 atoms, 150 k-points): 22 s on 4 vCPUs (Intel Xeon).", "r²SCAN+rVV10 single point (11 atoms, 150 k-points): 36 s on 4 vCPUs (Intel Xeon).", "Together these used 3.9 vCPU-minutes."]}}